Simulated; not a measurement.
{"material": "amorphous SiO₂/largely crystalline HfO₂ with an oxide layer of 75% Ac and 25% Ce", "family": "dipole layers between amorphous silica and largely crystalline hafnia", "design": {"dopant": "Ac", "codopant": "Ce", "share": 25}, "added_cations_1e14_per_cm2": {"Ac": 5.44, "Ce": 1.81}, "method": "Learned potentials made this structure. NEP89 quenched the two films, and PET-MAD relaxed them, and then, with every mass set to 25 u, melted the middle of the stack at 5000 K, held it at 3200 K for 4.5 ps, cooled it to 1400 K in 9 ps and then to 100 K, and relaxed it. r²SCAN at 500 eV (PAW, Γ point, dipole correction) then relaxed it for up to 12 steps, towards 0.12 eV/Å. Atoms tagged 0 stayed where the potentials put them, and those tagged 2 moved as one body. The undoped stacks' and crystalline oxides' values were calculated beforehand in the DFT code, with the same PAW files. A threshold shift is the vacuum step of a blank, which is the same stack with a layer of HfO₂, less this stack's.", "check_against_measurements": "This method missed its check: for six elements, differences between mean shifts were 0.32 V off, where 0.25 was allowed and predicting no change gives 0.44. That supports a large change's direction, and not its size. The other quantities are unchecked. No measured shift was compared for Ac. No measured shift was compared for Ce.", "limits": "There is no silicon channel, gate metal or fixed charge, and the layer was put at the interface by hand. The potentials have no explicit long-range electrostatics. PET-MAD's energies favour large dipoles more than r²SCAN's do, so it probably exaggerates differences between layers. The slab's free faces can set its gap. The melt's height is fixed by an assumed volume for each oxide, which the added thickness mostly repeats.", "note": "This is one small glass. Its step scatters from glass to glass by 0.6 to 1.2 V, depending on the layer, so only the mean of many is a prediction. A state's shares are as the DFT code divides it among the atoms, and another division would give other shares.", "zero_of_the_shifts": "The blank only adds HfO₂ to HfO₂, which should shift nothing, yet its vacuum step lies 0.26 ± 0.05 V from that of the stack with no layer, for an unknown cause. So the zero of these shifts is unsure by about that much, and those from the blank were mostly more negative than the measured ones.", "threshold_shift_of_all_cells_V": {"mean": -0.518, "standard_error": 0.067, "cells": 126, "mean_from_the_stack_with_no_layer": -0.249}, "r2SCAN": {"vacuum_step_hafnia_less_silica_eV": -0.619, "slab_gap_eV": 1.692, "highest_filled_state_shares": {"O": 0.95, "Si": 0.0, "Hf": 0.04, "Ac": 0.0, "Ce": 0.0}, "lowest_empty_state_shares": {"O": 0.04, "Si": 0.0, "Hf": 0.0, "Ac": 0.0, "Ce": 0.96}, "threshold_shift_V": -0.874, "largest_force_left_eV_per_angstrom": 0.509, "dopants": {"Ac": {"effective_coordination_number": 5.73, "oxygen_bond_angstrom": 2.533, "share_of_its_oxygens_on_Si": 0.26, "share_of_its_oxygens_on_Hf": 0.7}, "Ce": {"effective_coordination_number": 4.45, "oxygen_bond_angstrom": 2.201, "share_of_its_oxygens_on_Si": 0.3, "share_of_its_oxygens_on_Hf": 0.5}}, "Si_O_Si_bridges": 43, "oxygens_on_one_Si": 10, "O_O_bonds": 0}, "HSE06_on_that_structure": {"vacuum_step_hafnia_less_silica_eV": -0.699, "slab_gap_eV": 3.203}, "structure_from_the_learned_potentials": {"cell_angstrom": [10.5, 10.5, 30.0], "elements": "O Si Si O O Si Si O O Si O O Si O O O O O Si O O O O O O O O O Si O O Si O O O Si Si O O O Si O O O Si O O Si O O Si Si Si O Si O O O O Si O O Si Si Si O Si Si O O O O Hf Hf O Hf Hf O O O Hf Hf O O O O O O O O O O Hf O O O Hf Hf Hf O O O O O O Hf O Hf O O O O O O O O O Hf Hf Hf O O O Hf O O O Hf O O Hf Hf Hf O O Hf O O Hf O O Hf O Hf O Ac O O O O Ac O O Ac Ac O O Ac Ce O Ce O O Ac O", "tags": "100010111110100100110000101010101110111100001000010111000110101000100110121112112212122212122221121221112221121211222221211111121211212222111122111111111111111111111", "positions_angstrom": [[10.155, 0.214, 9.887], [2.773, 7.508, 6.187], [5.548, 6.995, 6.991], [3.584, 1.217, 7.932], [2.365, 1.256, 10.43], [3.217, 6.475, 8.698], [10.065, 5.238, 10.762], [2.31, 2.818, 12.65], [4.702, 0.229, 10.038], [5.974, 9.857, 10.535], [8.428, 2.446, 9.281], [2.497, 7.604, 7.787], [2.105, 1.317, 12.044], [8.548, 8.969, 6.029], [0.393, 4.509, 6.766], [1.232, 8.054, 12.79], [6.854, 7.806, 7.503], [10.115, 5.268, 9.129], [3.72, 1.406, 9.538], [5.727, 8.241, 10.177], [9.142, 8.653, 8.6], [6.147, 5.694, 6.23], [2.276, 0.732, 5.8], [8.913, 0.657, 7.567], [2.493, 5.287, 13.535], [10.33, 0.14, 5.422], [0.536, 0.94, 12.305], [8.212, 4.478, 7.473], [5.969, 0.592, 15.839], [4.796, 1.503, 5.65], [8.866, 4.225, 11.211], [2.027, 4.667, 6.72], [3.31, 6.844, 10.263], [9.486, 9.329, 11.95], [4.18, 2.932, 9.907], [0.05, 9.358, 9.02], [5.464, 3.891, 9.748], [3.029, 0.26, 12.819], [6.153, 9.906, 12.132], [0.932, 4.686, 11.414], [6.69, 4.342, 6.93], [7.545, 0.778, 5.306], [4.416, 7.71, 6.035], [2.776, 3.269, 6.31], [9.779, 0.397, 11.447], [5.593, 3.934, 8.073], [2.401, 5.958, 5.752], [9.656, 5.201, 7.581], [9.346, 6.672, 6.971], [8.634, 1.559, 11.715], [8.824, 0.057, 6.034], [1.468, 4.207, 12.905], [0.156, 8.12, 11.623], [0.777, 8.429, 10.134], [1.202, 10.078, 6.127], [2.55, 5.073, 8.208], [4.798, 6.534, 8.352], [9.772, 6.719, 11.445], [5.434, 5.355, 10.5], [6.364, 1.635, 6.063], [6.538, 3.129, 10.762], [6.475, 1.238, 7.645], [8.134, 2.845, 10.819], [3.366, 1.736, 6.417], [7.773, 1.135, 8.629], [0.888, 9.844, 7.718], [4.893, 6.93, 10.752], [8.456, 7.984, 7.295], [6.737, 3.186, 5.818], [4.906, 7.113, 12.352], [7.268, 0.037, 9.752], [1.851, 8.677, 5.534], [6.425, 0.475, 19.384], [4.58, 2.208, 24.268], [7.212, 3.81, 18.191], [8.147, 3.756, 20.155], [1.218, 8.934, 20.504], [2.829, 1.06, 24.692], [9.883, 9.991, 20.946], [9.166, 8.305, 14.924], [2.827, 10.126, 23.165], [6.333, 10.124, 23.163], [0.018, 7.391, 20.036], [4.58, 3.461, 22.686], [7.31, 10.227, 15.388], [6.332, 8.752, 24.633], [9.83, 8.75, 24.644], [8.091, 8.713, 22.682], [4.423, 4.443, 18.605], [2.828, 6.312, 24.693], [6.24, 9.783, 21.009], [4.58, 0.737, 22.877], [9.828, 4.871, 23.169], [8.079, 5.989, 22.873], [6.331, 1.059, 24.691], [2.913, 10.042, 21.053], [9.672, 0.649, 19.213], [4.58, 7.459, 24.265], [0.184, 6.322, 18.373], [1.072, 8.713, 22.682], [8.082, 3.463, 22.684], [7.905, 1.718, 19.957], [2.688, 8.188, 15.271], [9.536, 0.556, 17.124], [1.079, 0.74, 22.876], [2.826, 4.872, 23.171], [4.578, 5.986, 22.878], [1.064, 3.672, 20.601], [5.722, 7.304, 19.711], [6.331, 3.501, 24.639], [2.604, 2.478, 20.043], [8.082, 0.74, 22.873], [4.706, 9.748, 18.806], [2.772, 7.861, 19.666], [1.079, 3.462, 22.689], [2.826, 8.752, 24.633], [6.33, 6.311, 24.692], [8.082, 2.207, 24.267], [6.33, 4.873, 23.168], [7.783, 5.615, 17.176], [4.581, 8.711, 22.682], [8.714, 5.69, 19.025], [1.865, 6.118, 16.983], [2.614, 4.235, 17.427], [1.075, 10.341, 19.005], [4.092, 4.571, 16.054], [3.722, 2.292, 17.365], [8.081, 7.459, 24.264], [8.064, 9.72, 18.782], [9.826, 3.499, 24.643], [8.716, 9.171, 16.732], [5.548, 3.249, 16.997], [1.076, 7.46, 24.266], [1.32, 4.785, 18.992], [9.827, 6.307, 24.694], [9.83, 10.121, 23.167], [9.83, 1.056, 24.694], [1.077, 5.988, 22.878], [4.464, 8.549, 20.523], [6.396, 4.463, 20.93], [2.849, 4.732, 21.131], [4.48, 3.711, 20.471], [2.83, 3.502, 24.644], [1.079, 2.206, 24.271], [6.244, 1.116, 17.4], [4.874, 5.081, 13.948], [0.219, 4.07, 13.931], [5.791, 2.104, 15.235], [9.617, 5.251, 16.561], [4.766, 10.01, 15.649], [7.998, 7.778, 20.399], [1.241, 3.043, 16.691], [5.082, 1.873, 19.873], [0.686, 6.796, 14.96], [9.8, 2.823, 15.782], [7.261, 7.569, 17.099], [9.773, 4.616, 21.093], [7.212, 8.458, 13.639], [3.097, 0.869, 18.807], [5.342, 7.296, 14.843], [3.621, 8.904, 13.669], [6.682, 4.665, 15.802], [10.202, 2.558, 19.539], [4.546, 7.743, 17.074], [10.199, 7.964, 17.319]]}, "structure_after_r2SCAN": {"cell_angstrom": [10.5, 10.5, 30.0], "elements": "O Si Si O O Si Si O O Si O O Si O O O O O Si O O O O O O O O O Si O O Si O O O Si Si O O O Si O O O Si O O Si O O Si Si Si O Si O O O O Si O O Si Si Si O Si Si O O O O Hf Hf O Hf Hf O O O Hf Hf O O O O O O O O O O Hf O O O Hf Hf Hf O O O O O O Hf O Hf O O O O O O O O O Hf Hf Hf O O O Hf O O O Hf O O Hf Hf Hf O O Hf O O Hf O O Hf O Hf O Ac O O O O Ac O O Ac Ac O O Ac Ce O Ce O O Ac O", "tags": "100010111110100100110000101010101110111100001000010111000110101000100110121112112212122212122221121221112221121211222221211111121211212222111122111111111111111111111", "positions_angstrom": [[10.178, 0.218, 9.874], [2.773, 7.508, 6.187], [5.548, 6.995, 6.991], [3.584, 1.217, 7.932], [2.406, 1.143, 10.424], [3.217, 6.475, 8.698], [10.107, 5.172, 10.75], [2.442, 2.711, 12.586], [4.77, 0.208, 10.0], [6.032, 9.817, 10.491], [8.438, 2.445, 9.267], [2.497, 7.604, 7.787], [2.165, 1.19, 12.044], [8.548, 8.969, 6.029], [0.393, 4.509, 6.766], [1.33, 8.033, 12.73], [6.854, 7.806, 7.503], [10.115, 5.268, 9.129], [3.749, 1.359, 9.543], [5.734, 8.222, 10.079], [9.142, 8.653, 8.6], [6.147, 5.694, 6.23], [2.276, 0.732, 5.8], [8.913, 0.657, 7.567], [2.498, 5.232, 13.296], [10.33, 0.14, 5.422], [0.561, 0.93, 12.298], [8.212, 4.478, 7.473], [6.268, 0.481, 15.425], [4.796, 1.503, 5.65], [8.851, 4.226, 11.209], [2.027, 4.667, 6.72], [3.333, 6.82, 10.263], [9.557, 9.292, 11.912], [4.188, 2.896, 9.913], [0.05, 9.358, 9.02], [5.474, 3.848, 9.741], [3.025, 0.107, 12.831], [6.294, 9.828, 12.051], [0.967, 4.476, 11.247], [6.69, 4.342, 6.93], [7.545, 0.778, 5.306], [4.416, 7.71, 6.035], [2.776, 3.269, 6.31], [9.809, 0.364, 11.439], [5.593, 3.934, 8.073], [2.401, 5.958, 5.752], [9.656, 5.201, 7.581], [9.346, 6.672, 6.971], [8.664, 1.539, 11.699], [8.824, 0.057, 6.034], [1.522, 4.062, 12.751], [0.213, 8.095, 11.602], [0.795, 8.397, 10.092], [1.202, 10.078, 6.127], [2.55, 5.073, 8.208], [4.798, 6.534, 8.352], [9.91, 6.637, 11.484], [5.456, 5.323, 10.458], [6.364, 1.635, 6.063], [6.551, 3.092, 10.755], [6.475, 1.238, 7.645], [8.155, 2.824, 10.812], [3.366, 1.736, 6.417], [7.773, 1.135, 8.629], [0.888, 9.844, 7.718], [4.938, 6.916, 10.689], [8.456, 7.984, 7.295], [6.737, 3.186, 5.818], [5.019, 7.064, 12.284], [7.315, 0.003, 9.703], [1.851, 8.677, 5.534], [6.491, 0.181, 18.997], [4.69, 1.877, 23.924], [7.319, 3.49, 17.836], [8.268, 3.444, 19.802], [1.292, 8.628, 20.167], [2.939, 0.729, 24.348], [9.98, 9.675, 20.632], [9.18, 8.012, 14.652], [2.937, 9.794, 22.821], [6.442, 9.793, 22.819], [0.091, 7.102, 19.705], [4.689, 3.13, 22.342], [7.699, 10.223, 15.149], [6.442, 8.42, 24.289], [9.94, 8.419, 24.3], [8.2, 8.382, 22.337], [4.551, 4.209, 18.258], [2.937, 5.981, 24.349], [6.327, 9.474, 20.645], [4.69, 0.405, 22.533], [9.937, 4.539, 22.825], [8.189, 5.658, 22.529], [6.44, 0.728, 24.347], [2.999, 9.741, 20.712], [9.744, 0.374, 18.922], [4.689, 7.128, 23.921], [0.213, 6.011, 18.044], [1.181, 8.382, 22.337], [8.192, 3.132, 22.34], [7.936, 1.418, 19.62], [2.591, 8.211, 15.393], [9.729, 0.293, 16.892], [1.188, 0.409, 22.532], [2.936, 4.541, 22.827], [4.688, 5.655, 22.534], [1.141, 3.356, 20.262], [5.714, 6.945, 19.405], [6.441, 3.17, 24.295], [2.599, 2.38, 19.118], [8.191, 0.408, 22.529], [4.789, 9.45, 18.46], [2.854, 7.592, 19.269], [1.188, 3.13, 22.345], [2.935, 8.421, 24.289], [6.439, 5.98, 24.348], [8.191, 1.875, 23.922], [6.439, 4.542, 22.824], [7.832, 5.381, 16.905], [4.69, 8.38, 22.337], [8.755, 5.402, 18.748], [1.938, 5.699, 16.718], [2.58, 3.676, 17.217], [1.174, 10.073, 18.725], [3.992, 4.218, 15.78], [3.857, 1.932, 16.91], [8.191, 7.128, 23.92], [8.157, 9.476, 18.458], [9.935, 3.167, 24.299], [8.909, 8.891, 16.446], [5.617, 3.034, 16.66], [1.186, 7.128, 23.922], [1.325, 4.528, 18.709], [9.936, 5.976, 24.349], [9.94, 9.79, 22.822], [9.939, 0.724, 24.35], [1.187, 5.656, 22.533], [4.564, 8.294, 20.184], [6.493, 4.126, 20.587], [2.961, 4.327, 20.796], [4.619, 3.406, 20.094], [2.939, 3.17, 24.3], [1.188, 1.875, 23.927], [6.265, 0.86, 17.043], [4.839, 4.823, 13.672], [0.267, 3.917, 13.753], [6.168, 2.025, 14.891], [9.642, 5.003, 16.279], [5.19, 9.902, 14.874], [8.072, 7.509, 20.04], [1.207, 2.568, 16.457], [5.068, 1.519, 19.554], [0.674, 6.546, 14.723], [9.752, 2.429, 15.445], [7.505, 7.347, 16.832], [9.886, 4.325, 20.764], [7.022, 8.305, 13.67], [3.188, 0.474, 18.324], [4.971, 7.038, 14.771], [3.578, 8.704, 13.743], [6.55, 4.622, 15.589], [10.202, 2.286, 19.274], [4.16, 6.822, 17.06], [10.43, 7.725, 17.008]]}, "run_times": ["melt and quench of 2 cells with the learned potential PET-MAD, 64 runs (165 atoms): 2,107 to 7,137 s each on 4 vCPUs (AMD EPYC, Intel Xeon).", "r²SCAN relaxation, 128 runs (165 atoms): 450 to 18,720 s each on 16 vCPUs (AMD EPYC, Intel Xeon).", "HSE06 single point, 4 runs (165 atoms): 809 to 3,202 s each on 16 vCPUs (AMD EPYC, Intel Xeon)."]}